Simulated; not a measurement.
{"formula": "YRh3Si2", "space_group": "P6/mmm", "property": "Raman spectrum", "method": {"name": "harmonic modes at Γ, from force constants by perturbation theory in r²SCAN", "program": "The DFT code, with our own scripts for the modes and their symmetries", "known_error": "In our tests on 8 metals, half of 23 measured Raman lines were met within 2.1%, but three were 13 to 15% off."}, "notes": ["Only a few kinds of bond are examined in naming a mode's motion, so it may also stretch others.", "The lines' areas aren't calculated.", "The k-points can move a metal's low modes far: in our tests a denser mesh raised one by half in one metal, and made a large imaginary one real in another.", "The remaining notes are on the crystal's structure and ground state.", "A real form can lie above another if it is made at high pressure or temperature. DFT can also misrank two forms, as r²SCAN puts rutile above anatase, and hcp Co above bcc."], "caution": "Some of these results are doubtful; see the notes after them.", "structure": {"cell": {"a": 5.495, "c": 3.638}, "sites": [["Y", "1a", 0, 0, 0], ["Rh", "3g", 0.5, 0, 0.5], ["Si", "2c", "1/3", "2/3", 0]], "relaxed_in": "r²SCAN", "starting_structure": "a calculated one from the Materials Project"}, "values": {"lines_allowed_by_symmetry": 1, "strongest_line_cm-1": 337, "strongest_line_percent_of_area": null, "strongest_line_efficiency_1e-9_per_cm_per_sr": null, "total_efficiency_1e-9_per_cm_per_sr": null, "lines": [{"frequency_cm-1": 337, "symmetry": "E2g", "kinetic_energy_and_motion": "Si 100%; stretches Rh–Si"}], "optical_modes_by_where_symmetry_allows_them": {"Raman": "E2g", "infrared": "2A2u + 3E1u", "neither Raman nor infrared": "B1g + B1u + B2u + E2u"}}, "ground_state": {"method": "r²SCAN", "program": "dft", "energy_above_hull_meV_per_atom": 48, "magnetic_order": "none"}, "notes_on_the_results": {"notes": ["In r²SCAN the crystal has no gap, so any laser would be in resonance.", "Its harmonic spectrum, by frozen waves, has a mode of 129i cm⁻¹ at L, so the crystal may distort at 0 K, and all of this is for the undistorted structure.", "The remaining notes are on the crystal's structure and ground state.", "The crystal lies 48 meV per atom above another structure of this formula, one from the Materials Project in space group Imma."]}, "run_times": {"this_property": ["r²SCAN DFPT Γ-point phonons with their ground state (6 atoms, 1,134 k-points): 5.6 min on 16 vCPUs (AMD EPYC)."]}}